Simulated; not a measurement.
{"formula": "Cd4TeSe3", "space_group": "P-43m", "property": "point defect", "of": {"defect": "Se on Te's site"}, "method": {"name": "DD-RSH-CAM supercell at one k-point, with the atoms relaxed from where r²SCAN+rVV10 left them after a search in PBEsol, and corrected for its size, with r²SCAN+rVV10's changes of energy in a larger supercell of 96 atoms", "program": "VASP 6.6.1, with our DFT code for the band gap and the permittivities, and pydefect 0.10.1 for the correction", "known_error": "This sort of defect wasn't checked systematically, but donors' levels deeper than 0.1 eV were 0.4 eV from measured ones on average, and anion vacancies' 0.2 eV; those tests had no larger supercell and no relaxation in the hybrid."}, "notes": ["Charges from +2 to −2 were calculated, in a supercell of 48 atoms whose images lie 10.7 Å apart. There, at one mean-value k-point, away from Γ, VASP relaxed 15 defect structures with PBEsol, and then, with r²SCAN+rVV10, the best at each charge that the defect held. A relaxation stops, often at its first step in the second functional, once it is predicted to gain under 4 meV more in the first or 8 meV in the second, and that gain is counted. One that runs out of steps may have up to 50 meV left. The size correction (after Kumagai and Oba) uses a static permittivity of 10.2.", "An electron that might trap itself beside it wasn't sought. Only the nearest neighbours are listed, so longer bonds may be left out.", "The remaining notes are on the crystal's structure and ground state.", "Without spin–orbit coupling, a narrow gap in r²SCAN+rVV10 of a compound of Sb, Te, Hg or Tl can be too wide as well as too narrow.", "With spin–orbit coupling a gap in r²SCAN+rVV10 is usually too narrow, so it needn't be nearer the real one than the gap without."], "caution": "Some of these results are doubtful; see the notes after them.", "structure": {"cell": {"a": 6.206}, "sites": [["Cd", "4e", 0.2589, 0.2589, 0.2589], ["Te", "1a", 0, 0, 0], ["Se", "3c", 0, 0.5, 0.5]], "relaxed_in": "r²SCAN+rVV10", "starting_structure": "an ordered model of a disordered alloy, made by putting other elements into a structure from the Materials Project or the Crystallography Open Database and relaxing it with the learned potential PET-OMat"}, "values": {"host_band_gap_eV": 1.84, "stable_charges": [0], "transition_levels": []}, "ground_state": {"method": "r²SCAN+rVV10", "program": "our DFT code", "energy_above_hull_meV_per_atom": 11, "magnetic_order": "none"}, "notes_on_the_results": {"notes": ["VASP then relaxed the perfect cell and four of the defect's structures in DD-RSH-CAM, on the same lattice but without dispersion forces. The perfect cell's atoms hardly moved. The valence-band top is the perfect cell's highest level, moved by r²SCAN's step from its k-point to the true top, and the gap of 1.8 eV is DD-RSH-CAM's by our DFT code. These values leave out spin–orbit coupling, which narrows the ground state's gap by 0.16 eV. DD-RSH-CAM's share of exact exchange falls from 100% at short range to 15% at long range, which is the inverse of the crystal's electronic permittivity, and is half way between at 0.4 Å.", "With r²SCAN+rVV10, VASP also relaxed the states that are stable or nearly so in a larger supercell, of 96 atoms whose images lie 15.2 Å apart, and corrected them likewise. That changed their energies by 0.00 eV at 0. DD-RSH-CAM wasn't run in that cell, and its energies at those charges are given the same changes.", "The defect is neutral at every Fermi level, with no level found in the gap. No positive state was found to be stable in the gap (though the crossing (+2/0) lies only 0.28 eV inside the valence band). No negative state was found to be stable in the gap.", "Counting from the valence-band top, the study from r²SCAN+rVV10's energies, in HSE06's gap of 1.4 eV, has no level in the gap.", "At a charge of 0, it has 4 Cd at 2.65 Å, where Te had 4 Cd at 2.78 Å.", "At a charge of +2 it can rearrange, but the best such structure that was found misses being stable by 0.56 eV where it comes nearest: it has 1 Se at 2.37 Å and 3 Cd at 2.73 to 2.76 Å, where Te had 4 Cd at 2.78 Å, and lies 1.1 Å off the site, and one Se atom has moved 1.1 Å towards the defect's site.", "The defect's own relaxation in DD-RSH-CAM gained 0.02 eV at +2, 0.00 eV at 0, 0.01 eV at −1 and 0.06 eV at −2.", "At a charge of +2 at least one starting structure didn't settle, or rearranged the whole cell, and is left out.", "Another form of this crystal is 3 meV per atom lower, so this one may be unstable to a distortion that this supercell can't hold."]}, "run_times": {"this_property": ["Our DFT code, r²SCAN DFPT permittivity and Born charges with their ground state (8 atoms, 5×5×5 k-mesh, 7×7×7 k-mesh for the density and further k-points of its own for the field's response): 64 s on 16 vCPUs (AMD EPYC).", "Our DFT code, RPA@r²SCAN dielectric matrix at one q-point with its ground state (8 atoms, 4 k-points, 997 empty bands, 150 eV screening cutoff): 13 s on 16 vCPUs (AMD EPYC).", "Our DFT code, DD-RSH-CAM single point (8 atoms, 54 k-points): 17 s on 16 vCPUs (AMD EPYC).", "Our DFT code, DD-RSH-CAM's screened stand-in single point with band energies (8 atoms, 54 k-points, bands at 1 k-point): 37 s on 16 vCPUs (Intel Xeon).", "Our DFT code, r²SCAN single point, 2 runs (8 atoms): 8 s (54 k-points) and 12 s (256 k-points) on 4 vCPUs (AMD EPYC).", "Our DFT code, r²SCAN single point with band energies, 3 runs (8 atoms, 5×5×5 k-mesh): from 9 s (bands at 2 k-points) to 17 s (bands at 36 k-points) on 4 vCPUs (AMD EPYC), summing to 36 s.", "Our DFT code, HSE06 single point with band energies (8 atoms, 54 k-points, bands at 1 k-point): 26 s on 16 vCPUs (AMD EPYC).", "Our DFT code, r²SCAN DFPT Γ-point phonons, permittivity and Born charges with their ground state (8 atoms, 5×5×5 k-mesh, 7×7×7 k-mesh for the density and further k-points of its own for the field's response): 76 s on 16 vCPUs (AMD EPYC).", "pydefect, finite-size charge corrections, 19 runs: 2 to 3 s each on 4 vCPUs (AMD EPYC), summing to 41 s.", "Its runs, timed or not, include those on the perfect crystal, and the semilocal search for the defect's structures."]}}